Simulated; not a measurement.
{"formula": "Li2B4O7", "space_group": "I4_1cd", "property": "the electronic and static permittivities, Born charges and optical vibrations at Γ", "method": {"name": "the dielectric response, starting from the crystal as relaxed in PBE0", "program": "our DFT code", "run_in": "PBE0", "as_run": ["Our DFT code calculated the response to a field and the vibrations at Γ by perturbation theory in PBE0, for the relaxed crystal. The force constants come from a coarser k-mesh than usual, and are corrected by the change that r²SCAN shows between the two."], "by_quantity": ["birefringence: PBE0, of the electrons alone, at long wavelengths; in size", "refractive index: PBE0, of the electrons alone, at long wavelengths"], "in_general": "Perturbation theory gives the electronic permittivity and, except in most magnets, the Born charges. Where it can't take the ground state's functional, another stands in. Harmonic vibrations give the ions' part. Against measurements, r²SCAN's electronic permittivity was typically 5% off (HSE06's 2%), at worst 31% high or 66% low, and the top frequency 3%. Across 120 crystals, r²SCAN's static permittivity was typically 4% off below 20, and 21% above. Our DFT code gives the electrons' response and force constants. A repeat uses VASP. Our own scripts take slopes where runs give only forces or Berry phases, impose symmetry and sum rules, find the modes, and apply Gonze and Lee's formulas."}, "notes": ["Our DFT code calculated the response to a field and the vibrations at Γ by perturbation theory in PBE0, for the relaxed crystal. The force constants come from a coarser k-mesh than usual, and are corrected by the change that r²SCAN shows between the two."], "structure": {"cell": {"a": 9.467, "c": 10.733}, "sites": [["Li", "16b", 0.1671, 0.1813, 0], ["B", "16b", 0.0475, 0.1136, 0.7499], ["B", "16b", 0.0794, 0.3312, 0.6168], ["O", "8a", 0, 0, 0.1734], ["O", "16b", 0.0628, 0.3464, 0.0961], ["O", "16b", 0.0746, 0.1749, 0.3194], ["O", "16b", 0.1283, 0.2214, 0.685]], "relaxed_in": "PBE0", "starting_structure": "a measured one from the Crystallography Open Database"}, "values": {"electronic_permittivity": 2.41, "static_permittivity": 5.5, "refractive_index": 1.552, "birefringence": 0.052, "lowest_optical_vibration_at_Γ_in_cm⁻¹": 94, "highest_vibration_at_Γ_without_the_longitudinal_shift_in_cm⁻¹": 1521, "highest_vibration_at_Γ_with_the_longitudinal_shift_in_cm⁻¹": 1521}, "notes_on_the_results": {"notes": ["Electronic permittivity ε∞, with the ions held: 2.46 in the plane of a and b and 2.30 along c, with a mean of 2.41. Well below the gap and above the vibrations, the mean gives a refractive index of 1.552, and the birefringence is 0.052, with the lower index for a field along c.", "Born charges in e, as means over directions, with their range over an element's sites: Li +1.11, B +2.04 to +2.36, O −1.62 to −1.55.", "Static permittivity, with the ions free and the cell held: 5.53 in the plane of a and b and 5.40 along c, with a mean of 5.48. Of the 3.07 that the ions add to the mean, 0.40 comes from the vibration at 417 cm⁻¹ (kinetic energy 70% Li and 26% O) and 0.39 from that at 268 cm⁻¹ (55% Li and 36% O). The lowest vibration that adds 0.1 or more is at 136 cm⁻¹ (78% O and 18% B), and adds 0.18. The polar vibrations' mean frequency, weighted by what each adds and taken over inverse squares, is 304 cm⁻¹.", "Optical vibrations at Γ, without the longitudinal shift, run from 94 to 1521 cm⁻¹, and number 153. The lowest one's kinetic energy is 69% O and 29% B, and the highest one's 68% B and 32% O. With the field that a long polar wave brings, the polar vibrations reach 1505 cm⁻¹ at most, so the highest frequency is still the 1521 of one that isn't polar."]}, "run_times": {"this_calculation": ["Our DFT code, PBE0 DFPT Γ-point phonons with their ground state (52 atoms, 2×2×2 k-mesh): 67 min on 16 vCPUs (Intel Xeon).", "Our DFT code, r²SCAN DFPT Γ-point phonons with their ground state, 2 runs (52 atoms): 6.3 min (2×2×2 k-mesh) and 21 min (3×3×3 k-mesh) on 16 vCPUs.", "Our DFT code, PBE0 single point (52 atoms, 2×2×2 k-mesh): 89 s on 16 vCPUs (Intel Xeon).", "Our DFT code, PBE0 DFPT permittivity and Born charges with their ground state (52 atoms, 2×2×2 k-mesh): 6.7 min on 16 vCPUs (Intel Xeon).", "Together these used 27 vCPU-hours."]}}